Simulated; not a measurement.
{"formula": "La6Mg3N", "space_group": "R-3m", "property": "relaxed structure and formation energy", "method": {"name": "r²SCAN", "program": "dft", "known_error": "On alloys and other crystals with few anions or none in our tests, it missed measured formation enthalpies by 0.05 eV per atom and volumes by 1.5% on average. Its competing phases and elements may have used any of our builds. Put on one zero, their energies agreed within 0.13 meV per atom in nine of ten, but about one magnetic run in fifty ended in another state."}, "notes": ["A learned potential took the relaxation's first steps, and DFT finished it. No distortion of lower symmetry was looked for, except any that an order of spins or orbitals brings, so the crystal may be unstable against one.", "The hull is built from a list of measured and predicted phases of these elements, in the same method. Most of those were relaxed by a learned potential and then loosely by DFT, which in a few left the potential's cell as it was.", "The states at the Fermi level are averaged over about 0.1 eV.", "A label such as La1 counts that element's sites, in the structure's order.", "The formation energy is relative to double hcp La, hcp Mg and N₂ molecules.", "Our list of phases has no other structure of this formula, so none was compared."], "caution": "Some of these results are doubtful; see the notes after them.", "values": {"formation_energy_eV_per_atom": -0.315, "energy_above_hull_meV_per_atom": 93, "cohesive_energy_eV_per_atom": 3.67, "band_gap_eV": 0.0, "states_at_fermi_level_per_eV_per_atom": 0.88, "unenhanced_sommerfeld_coefficient_mJ_per_K2_per_mol_of_atoms": 2.07, "density_g_per_cm3": 5.05, "volume_Å3_per_atom": 30.27, "magnetic_order": "ferromagnetic", "kind_of_order_is_decided_in_this_method": false, "net_moment_μB_per_formula_unit": 2.34, "dimensions_of_bonding": 3, "is_polar": false, "nearest_neighbours_Å": {"La–N": 2.52, "Mg–Mg": 3.53}, "neighbours": {"La1": "1 N at 2.52 Å, 8 La at 3.51 to 3.71 Å and 4 Mg (2 at 3.53 and 2 at 3.73 Å)", "La2": "1 N at 2.54 Å, 7 La at 3.55 to 3.71 Å and 5 Mg (2 at 3.56, 1 at 3.65 and 2 at 3.72 Å)", "Mg": "3 Mg (2 at 3.53 and 1 at 3.62 Å) and 9 La at 3.53 to 3.73 Å [anticuboctahedron]", "N1": "6 La at 2.54 Å [NLa₆ octahedron]", "N2": "6 La at 2.52 Å [NLa₆ octahedron]"}, "lowest_mixture_of_other_formulas": [{"formula": "La3MgN", "space_group": "Pm-3m", "share_of_atoms": 0.5, "formation_energy_eV_per_atom": -0.711, "structure_is_from": "Alexandria"}, {"formula": "LaMg", "space_group": "Pm-3m", "share_of_atoms": 0.333, "formation_energy_eV_per_atom": -0.125, "structure_is_from": "the Materials Project"}, {"formula": "La4Mg", "space_group": "I4/mmm", "share_of_atoms": 0.167, "formation_energy_eV_per_atom": -0.065, "structure_is_from": "the Materials Project"}], "energy_above_that_mixture_meV_per_atom": 93}, "structure": {"cell": {"a": 10.965, "c": 17.445}, "sites": [["La", "18h", 0.1067, 0.8933, 0.4137], ["La", "18h", 0.1104, 0.8896, 0.082], ["Mg", "18h", 0.1073, 0.8927, 0.7521], ["N", "3a", 0, 0, 0], ["N", "3b", 0, 0, 0.5]], "relaxed_in": "r²SCAN", "before_relaxation": {"source": "a calculated one from the Alexandria database", "space_group": "R-3m", "cell": {"a": 10.957, "c": 17.335}, "sites": [["La", "18h", 0.1063, 0.8937, 0.4145], ["La", "18h", 0.1086, 0.8914, 0.0852], ["Mg", "18h", 0.1102, 0.8898, 0.7495], ["N", "3a", 0, 0, 0], ["N", "3b", 0, 0, 0.5]]}}, "notes_on_the_results": {"notes": ["The magnetic order is undecided, since a rougher run with opposed spins, which are slight within the atomic spheres, ended near or below parallel spins and wasn't followed up. DFT often gives a metal weak moments that the real one lacks, so this one's may not be real."]}, "run_times": {"relaxation_and_ground_state": ["The learned potential PET-MAD, first guess at the structure, which DFT may not use (20 atoms): 7 s on 4 vCPUs (AMD EPYC).", "r²SCAN single point, 2 runs (20 atoms): 24 s (4×4×4 k-mesh, light settings) and 96 s (3×3×3 k-mesh, spin-polarised) on 4 vCPUs (Intel Xeon).", "r²SCAN single point, 9 runs: from 22 s (20 atoms, 175 k-points) to 1.9 min (20 atoms, 4×4×4 k-mesh, spin-polarised, light settings) on 16 vCPUs (Intel Xeon), summing to 8.1 min.", "r²SCAN relaxation, 2 runs (20 atoms, 80 k-points, 6 steps): 28 s and 1.7 min (spin-polarised) on 16 vCPUs (Intel Xeon).", "r²SCAN single point with band energies (20 atoms, 175 k-points, bands at 50 k-points, spin-polarised): 75 s on 16 vCPUs (Intel Xeon).", "Together these used 3.2 vCPU-hours."]}}